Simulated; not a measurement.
{"formula": "La3AlN", "space_group": "Pm-3m", "property": "phonon-limited electrical resistivity", "method": {"name": "Harmonic phonons and their coupling to the electrons by linear response in r²SCAN, without spin–orbit coupling, and then the Boltzmann equation, whose result our own script scales to the converged plasma energy", "program": "dft", "known_error": "In our tests it gave 0.35 to 1.6 times the measured resistivities of 37 compounds, and typically 0.85 times."}, "notes": ["The mesh of phonons stands for a supercell 15 Å wide. The electrons' smearing of 0.4 eV, with which the phonons were calculated, can hide a weak charge-density wave. For the sums over the Fermi surface, the phonons and their coupling were interpolated onto a much denser mesh.", "The wire is a square one along an edge of the cubic cell, whose walls scatter every electron diffusely. Wires in other directions may differ: in our two tests on cubic metals, they gave up to 7% more in NiAl, and about twice as much in ReO₃.", "In our tests on 20 superconductors, λ in r²SCAN was typically 1.5 times the value inferred from experiment."], "caution": "Some of these results are doubtful; see the notes after them.", "structure": {"cell": {"a": 5.082}, "sites": [["La", "3c", 0, 0.5, 0.5], ["Al", "1a", 0, 0, 0], ["N", "1b", 0.5, 0.5, 0.5]], "relaxed_in": "r²SCAN+rVV10", "starting_structure": "a calculated one from the Materials Project"}, "values": {"resistivity_300K_microohm_cm": 40, "resistivity_rise_300K_percent_per_K": 0.36, "resistivity_77K_microohm_cm": 6.9, "resistivity_of_8nm_wire_along_best_of_three_axes_300K_microohm_cm": 57, "current_weighted_mean_free_path_300K_nm": 6.0, "drude_lifetime_300K_fs": 12, "electronic_thermal_conductivity_by_wiedemann_franz_300K_W_per_m_K": 19, "plasma_energy_eV": 3.3, "root_mean_square_fermi_speed_1e6_m_per_s": 0.49, "states_of_both_spins_at_fermi_level_per_eV_per_atom": 0.45, "electron_phonon_coupling_lambda": 0.36, "transport_electron_phonon_coupling": 0.38, "phonon_energy_below_which_half_of_the_transport_coupling_lies_meV": 12, "phonon_energy_below_which_half_of_the_resistivity_at_77K_lies_meV": 11}, "ground_state": {"method": "r²SCAN+rVV10", "program": "dft", "energy_above_hull_meV_per_atom": 0, "magnetic_order": "none"}, "notes_on_the_results": {"notes": ["The values aren't for the structure given, but for the one to which it relaxes again in r²SCAN without dispersion forces, where its volume is 1.1% larger.", "In μΩ cm, the resistivity is 1207 times the transport coupling, λ_tr, over the square of the plasma energy in eV, times 0.96 for how fully 300 K excites the phonons, and times 0.97 for the rest: the current favours the states that scatter least, and the bands change within kT of the Fermi level. The rise with temperature and the value at 77 K are by Ziman's formula, which at 77 K lay 10 to 80% above the full Boltzmann equation in our tests.", "The mean free path isn't scaled to the converged plasma energy, and its convergence with the mesh for the Fermi surface wasn't checked. With an eighth of the points on the mesh for the Fermi surface, the resistivity comes out within 1%, and the wire's differs by under 1%. The full mesh's density of states is within 3% of the converged one. The phonons' own mesh wasn't refined. The phonons were calculated directly at none of the wavevectors that would double the primitive cell, so an instability there could be missed."]}, "run_times": {"this_property": ["r²SCAN single point, 2 runs (5 atoms): 4 s (5×5×5 k-mesh) and 8 s (686 k-points) on 4 vCPUs (AMD EPYC).", "r²SCAN relaxation (5 atoms, 500 k-points, 4 steps): 10 s on 4 vCPUs (Intel Xeon 6975P-C).", "r²SCAN DFPT electron–phonon coupling with its ground state, Boltzmann resistivity and Eliashberg equations (5 atoms, 6×6×6 k-mesh, 3×3×3 q-mesh, 16×16×16 fine k- and q-mesh): 4.0 min on 16 vCPUs (AMD EPYC).", "Together these used 66 vCPU-minutes."]}}